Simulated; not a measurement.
{"formula": "Pd5AlGe", "space_group": "P4/mmm", "property": "surface energy and work function", "of": {"face": "(0 0 1)", "termination": "half a plane of Ge, with 2 Pd at 1.52 Å beneath it as cut"}, "method": {"name": "r²SCAN on a slab", "program": "dft", "known_error": "In our r²SCAN tests, work functions were 0.2 eV too low on average and up to 0.7 (37 faces of 16 crystals), and five elements' mean surface energies within 21% of measurement; compounds' are untested."}, "notes": ["The surface stress is rough: in our test on one face of a metal, it went from 0.8 to 1.9 N/m with the mesh and the thickness.", "The cut leaves half of one plane on each side, and a face that ends in a whole plane can have very different values.", "The cut breaks 25.4 Pd–Ge (2.50 Å) and 12.7 Pd–Pd (3.03 Å) bonds per nm², for the two new faces together.", "The slab is bare and stoichiometric. A learned potential (PET-OMat) chose its cut and starting positions, from which r²SCAN relaxed it. A reconstruction may have been missed, and no other thickness was tried."], "values": {"surface_energy_J_per_m2": 1.7, "work_function_eV": 4.73, "tensile_surface_stress_averaged_over_directions_N_per_m": 0.1, "outer_atoms_move_out_from_slab_middle_A": {"Ge": -0.35}}, "structure": {"cell": {"a": 3.968, "c": 6.791}, "sites": [["Pd", "1a", 0, 0, 0], ["Pd", "4i", 0, 0.5, 0.2769], ["Al", "1c", 0.5, 0.5, 0], ["Ge", "1b", 0, 0, 0.5]], "relaxed_in": "r²SCAN", "starting_structure": "a calculated one from the Alexandria database", "slab": {"atoms": 28, "thickness_A": 13.6, "surface_cell": {"a": 5.61, "b": 5.61, "gamma": 90.0}}}, "ground_state": {"method": "r²SCAN", "program": "dft", "energy_above_hull_meV_per_atom": 17, "magnetic_order": "none"}, "notes_on_the_results": {"notes": ["Another cut of this face gives 1.73 J/m², as the mean of its two sides."]}, "run_times": {"this_property": ["The learned potential PET-OMat, first guess at the structure, which DFT may not use (7 atoms): 8 s on 4 vCPUs (AMD EPYC).", "The learned potential PET-OMat, screening and relaxations of candidate slabs, 3 runs (at most 112 atoms): from 40 s (1 face) to 5.3 min (13 faces) on 16 vCPUs (AMD EPYC), summing to 7.0 min.", "r²SCAN relaxation in a fixed cell, 5 runs (cell with vacuum): from 17 s (14 atoms, 100 k-points, 5 steps) to 1.7 min (56 atoms, 30 k-points, 4 steps) on 16 vCPUs (Intel Xeon), summing to 4.2 min.", "r²SCAN single point, 6 runs: from 25 s (28 atoms, 100 k-points, cell with vacuum) to 2.7 min (56 atoms, 56 k-points, cell with vacuum) on 16 vCPUs (Intel Xeon), summing to 6.5 min.", "r²SCAN single point, 4 runs: from 23 s (7 atoms, 1,960 k-points) to 55 s (7 atoms, 2,100 k-points) on 4 vCPUs (Intel Xeon), summing to 2.6 min.", "Together these used 4.9 vCPU-hours.", "These runs were for 5 cuts of its faces together."]}}